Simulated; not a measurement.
{"formula": "Y3Mg4Ag", "space_group": "P4/mmm", "property": "magnetic ordering temperature, exchange couplings and magnons", "method": {"name": "r²SCAN linear response, with a classical Monte Carlo", "program": "The DFT code and UppASD 6.0.2"}, "notes": ["The spins are turned slightly, with all the electrons free to relax, and the energy is mapped on E = −Σ J e·e over pairs of unit vectors, so a positive J favours parallel spins.", "The model leaves out anisotropy, which can hold a collinear order against a small gain.", "The Curie–Weiss temperature is much rougher than an ordering temperature, and can have the wrong sign where couplings compete.", "A coupling's neighbours are the number of such pairs that an atom of its first site has, on average.", "An element's sites are numbered as they come in the structure."], "caution": "Some of these results are doubtful; see the notes after them.", "values": {"curie_temperature_K": null, "mean_field_temperature_K": null, "curie_weiss_temperature_K": 58, "model_keeps_the_order": false, "magnon_bandwidth_meV": null, "mean_spins_with_what_they_induce_μB": {"Y1": 0.16, "Y2": 0.34}, "chief_couplings": [{"pair": "Y1–Y1", "distance_Å": 3.63, "neighbours": 4, "J_meV": 0.51}, {"pair": "Y2–Y2", "distance_Å": 3.63, "neighbours": 4, "J_meV": 3.78}, {"pair": "Y2–Y2", "distance_Å": 5.14, "neighbours": 4, "J_meV": -0.51}, {"pair": "Y2–Y2", "distance_Å": 8.03, "neighbours": 1, "J_meV": -0.83}, {"pair": "Y2–Y2", "distance_Å": 8.11, "neighbours": 4, "J_meV": -0.21}, {"pair": "Y2–Y2", "distance_Å": 8.13, "neighbours": 8, "J_meV": 0.39}, {"pair": "Y1–Y2", "distance_Å": 4.02, "neighbours": 2, "J_meV": 0.15}, {"pair": "Y1–Y2", "distance_Å": 5.42, "neighbours": 8, "J_meV": -0.43}, {"pair": "Y1–Y2", "distance_Å": 9.07, "neighbours": 16, "J_meV": 0.15}]}, "structure": {"cell": {"a": 3.635, "c": 15.277}, "sites": [["Y", "1a", 0, 0, 0], ["Y", "2g", 0, 0, 0.2629], ["Mg", "2h", 0.5, 0.5, 0.1319], ["Mg", "2h", 0.5, 0.5, 0.4023], ["Ag", "1b", 0, 0, 0.5]], "relaxed_in": "r²SCAN", "starting_structure": "a calculated one from the Alexandria database"}, "ground_state": {"method": "r²SCAN", "program": "dft", "energy_above_hull_meV_per_atom": 73, "magnetic_order": "ferromagnetic", "kind_of_order_is_decided_in_this_method": false}, "notes_on_the_results": {"notes": ["No d or f shell in it has a moment of over 0.25 μB, so the model takes the atoms with the largest moments for its spins. Such moments needn't act as rigid spins, so its temperatures may be far off.", "In this calculation it is a metal.", "All of one atom's couplings add up to: Y1 +3.97, Y2 +16.6 meV. The model fades them out between 12 and 24 Å, and each sum is of the faded ones, though the chief couplings are given whole.", "Cooled in UppASD, the model ends in a spiral or canted state, 0.04 meV per spin below this order. That gain is 0.7% of the cooled state's energy. In that state the Y1–Y2 pairs at 5.42 Å that are parallel in this order have a mean cosine of +0.73, and the Y2–Y2 pairs at 8.03 Å that are parallel in this order have a mean cosine of +0.05.", "In a classical Monte Carlo (UppASD) the cooled state orders at 45 K, against 66 K in mean field. Since that state isn't the collinear order that was calculated, neither of its temperatures is given as a value. Couplings from small turns may not hold so far from the calculated order, so they suggest only that turning some spins would lower it. Moments this small change their size as they turn, which the model leaves out, so the temperatures may be wrong by a factor of two or more.", "The response is on a k-mesh of 648 points, with a smearing of 0.1 eV.", "A metal's distant couplings converge slowly. In our test on 142 metals of up to 16 atoms, by the force theorem, a k-mesh 1.5 times as fine, with the couplings faded out by 36 Å, changed the mean-field temperature by a median 1%. It changed those stiffnesses and magnon speeds that we would give as values by a median 3%, and one in ten by over 14%, and it reversed the order's stability against small turns in 9 of the metals.", "The remaining notes are on the crystal's structure and ground state.", "The magnetic order is undecided, since the lowest states are too close to rank with confidence. DFT often gives a metal weak moments that the real one lacks, so this one's may not be real."]}, "run_times": {"this_property": ["r²SCAN single point (8 atoms, 72 k-points, spin-polarised, light settings): 14 s on 4 vCPUs (AMD EPYC).", "r²SCAN single point with exchange couplings (8 atoms, 648 k-points, spin-polarised): 5.7 min on 16 vCPUs (Intel Xeon).", "UppASD, classical Heisenberg Monte Carlo temperature scan with the model's ground state (3 spins and 1,285 couplings per cell, supercells of some thousands of spins): 18 min on 2 vCPUs (AMD EPYC).", "Together these used 2.1 vCPU-hours."]}}